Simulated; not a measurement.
{"formula": "Cm5Tc2O12", "space_group": "C2/m", "property": "electric field gradients and quadrupole couplings", "method": {"name": "r²SCAN", "program": "dft", "known_error": "In our tests on 74 crystals, none a known magnet or with a U, 83 quadrupole couplings lay typically 10% from the measured ones, but small ones can be far off, and in four salts with nearly degenerate d orbitals Fe's Mössbauer splittings were mostly 1.6 to 3 times too large."}, "notes": ["The gradients are for atoms at rest. Vzz is the tensor's principal value of largest size. A coupling is the size of eQVzz/h, for the isotope's tabulated quadrupole moment Q (Stone, IAEA, INDC(NDS)-0833, 2021). A site's number counts its element's sites in the structure's order.", "Spin–orbit coupling is left out, which can move the gradients at and beside Cm. In our tests it moved some heavy elements' by next to nothing, and Bi's in Bi₂Se₃ by over half.", "The gradients are those of the magnetic state, whose order, uneven filling of the orbitals or slight distortion can give a site a gradient or an asymmetry that the structure's symmetry forbids. Where it makes a site's atoms differ, the largest is given. An NQR line leaves out the hyperfine field of that order, which would split it.", "The remaining notes are on the crystal's structure and ground state.", "Nearly all the compounds of Cm from which the hull is built are copies of like elements' compounds, so a missing competing phase is likelier than usual.", "The ground state's band edges weren't searched for again with spin–orbit coupling, so its gap with that may be too wide. The ground state's two gaps alone don't show whether spin–orbit coupling has inverted the bands.", "With spin–orbit coupling a gap in r²SCAN is usually too narrow, unless the bands are inverted, so it needn't be nearer the real one than the gap without.", "r²SCAN can choose the wrong magnetic order, or give one to a crystal that really has none."], "caution": "Some of these results are doubtful; see the notes after them.", "structure": {"cell": {"a": 12.713, "b": 5.771, "c": 7.663, "beta": 107.74}, "sites": [["Cm", "2a", 0, 0, 0], ["Cm", "4i", 0.3066, 0, 0.1444], ["Cm", "4i", 0.3119, 0, 0.6685], ["Tc", "4h", 0, 0.222, 0.5], ["O", "4i", 0.0004, 0, 0.6961], ["O", "4i", 0.4992, 0, 0.3303], ["O", "8j", 0.155, 0.2518, 0.0765], ["O", "8j", 0.1606, 0.2495, 0.58]], "relaxed_in": "r²SCAN", "starting_structure": "a guess, made by putting other elements into another crystal's structure, with its cell estimated from like compounds, by learned potentials and a fit to DFT's volumes"}, "values": {"sites": {"Cm1": {"Vzz_1e21_V_per_m2": null}, "Cm2": {"Vzz_1e21_V_per_m2": null}, "Cm3": {"Vzz_1e21_V_per_m2": null}, "Tc": {"Vzz_1e21_V_per_m2": 9.78, "asymmetry": 0.71, "isotope": "99Tc", "quadrupole_coupling_size_MHz": 30.5, "highest_NQR_line_MHz": 4.87}, "O1": {"Vzz_1e21_V_per_m2": -6.93, "asymmetry": 0.6, "Vzz_axis": "at 90° to its shortest bond (to Tc)", "isotope": "17O", "quadrupole_coupling_size_MHz": 4.29, "highest_NQR_line_MHz": 1.21}, "O2": {"Vzz_1e21_V_per_m2": 4.22, "asymmetry": 0.78, "Vzz_axis": "along b", "isotope": "17O", "quadrupole_coupling_size_MHz": 2.61, "highest_NQR_line_MHz": 0.717}, "O3": {"Vzz_1e21_V_per_m2": -1.25, "asymmetry": 0.21, "isotope": "17O", "quadrupole_coupling_size_MHz": 0.774, "highest_NQR_line_MHz": 0.23}, "O4": {"Vzz_1e21_V_per_m2": -3.77, "asymmetry": 0.59, "isotope": "17O", "quadrupole_coupling_size_MHz": 2.34, "highest_NQR_line_MHz": 0.662}}}, "ground_state": {"method": "r²SCAN", "program": "dft", "energy_above_hull_meV_per_atom": 0, "magnetic_order": "antiferromagnetic"}, "notes_on_the_results": {"notes": ["In 10²¹ V/m², Vzz comes out as −41.4 (asymmetry 0.78) at Cm1, −8.63 (asymmetry 0.06) at Cm2 and −10.0 (asymmetry 0.90) at Cm3. That isn't given as a value, since the f shell may be partly filled, and this calculation can't be relied on for which of its orbitals are filled.", "By Löwdin's projections, O1's p orbital along the axis of Vzz holds 1.74 electrons, and the two across it 1.56 each on average; O2's p orbital along the axis of Vzz holds 1.59 electrons, and the two across it 1.67 each on average; O4's p orbital along the axis of Vzz holds 1.69 electrons, and the two across it 1.61 each on average. These counts move charge from anions to cations, so they compare only between sites with like neighbours, and to about 0.03 electron. In our tests an imbalance of under 0.2 electron followed the gradient poorly.", "Where the asymmetry is near 1, Vzz's sign and axis say little.", "The remaining notes are on the crystal's structure and ground state.", "Without a U, the gap in r²SCAN of a compound with moments on an open d shell can be several times too narrow."]}, "run_times": {"this_property": ["r²SCAN single point with electric field gradients (38 atoms, 90 k-points, spin-polarised): 2.4 min on 16 vCPUs (Intel Xeon).", "r²SCAN single point (38 atoms, 90 k-points, spin-polarised): 4.4 min on 16 vCPUs (Intel Xeon).", "Together these used 1.8 vCPU-hours."]}}